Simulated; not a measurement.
{"material": "amorphous Hf₅₃Al₃₄Sr₁₃ oxynitride with 46% N", "family": "amorphous high-κ oxides", "design": {"base": "Hf", "second": "Al", "second_percent": 34, "third": "Sr", "third_percent": 13, "fourth": null, "fourth_percent": 0, "nitrogen": 46}, "nominal_atomic_percent": {"Al": 14.27, "Hf": 22.25, "N": 26.69, "O": 31.33, "Sr": 5.46}, "method": "One cell of this glass, which learned potentials quenched from the melt and DFT then relaxed. One cell's values scatter about the glass's. Springs kept the hot anions from pairing. So fast a quench leaves more disorder than a real glass has, and the composition may really crystallise or unmix. VASP then calculated the cells in r²SCAN+rVV10 at one k-point, without spin. A learned potential proposes how the ions follow a strain or a field, and directions in which it slides are pinned. That can leave one cell's modulus a fifth too high. The moduli are Voigt's averages, an upper bound. Neighbours are counted within 1.32 times the cation's usual distance to its three nearest anions, and their means are over the cations. The mean bond length averages each kind of bond's median. The formation energy is from the elements' crystals and molecules, with no correction. The electrons' responses are plain r²SCAN's. The spectrum is of independent electrons on a finer mesh, with the empty bands raised by HSE06's shift. Tauc's line is fitted where α is 30,000 to 200,000 per cm, and no gap is given where it ends well below the cells' lowest transitions. The index is at 633 nm, from ε∞ in a finite field, with that spectrum's dispersion.", "check_against_measurements": {"summary": "Against measurements on dense films and bulk glasses of oxides and oxynitrides, this method's mean error, and its root-mean-square error in a change, were: density 1% low and 5% (45 cases); Young's modulus 18% low and 21% (29 cases); index 1% high and 3% (34 cases); dielectric constant κ 3% low and 37% (76 cases); Tauc gap 13% low and 23% (31 cases, and 1 with no value). Over amorphous materials of all sorts, they were 1% high and 2% for 50 bond lengths, and 1% high and 13% for 53 coordination numbers. No formation energy or thermal conductivity was compared.", "properties": {"density": {"bar": "met", "least_change_taken_as_resolved": "12%"}, "Young's modulus": {"bar": "missed, with an error in a change of 21% (23% among films), against a bar of 11% and 64% for predicting no change", "least_change_taken_as_resolved": "26%"}, "refractive index": {"bar": "missed, with an error in a change of 4.1% among films, against a bar of 3.5% and 19% for predicting no change", "least_change_taken_as_resolved": "7%"}, "dielectric constant κ": {"bar": "missed, with an error in a change of 37% (45% among films), against a bar of 15% and 90% for predicting no change", "least_change_taken_as_resolved": "57%"}, "Tauc gap": {"bar": "missed, with an error in a change of 23%, against a bar of 9% and 39% for predicting no change", "least_change_taken_as_resolved": "26%"}, "mean bond length": {"bar": "missed, with an error in a change of 2.7% among films, against a bar of 2% and 22% for predicting no change", "least_change_taken_as_resolved": "4%"}, "mean coordination number": {"bar": "missed, with an error in a change of 13% (15% among films), against a bar of 10% and 69% for predicting no change", "least_change_taken_as_resolved": "17%"}}}, "atoms_in_the_cell": {"Al": 14, "Hf": 22, "N": 26, "O": 31, "Sr": 5}, "density_g_per_cm3": 7.156, "youngs_modulus_gpa": 136.172, "mean_coordination": 5.341, "mean_bond_length_angstrom": 2.147, "formation_energy_ev_per_atom": -2.563, "static_dielectric_constant": 16.568, "refractive_index": 2.184, "tauc_gap_ev": 3.582, "bulk_modulus_gpa": 119.681, "shear_modulus_gpa": 51.96, "electronic_dielectric_constant": 4.537, "hse06_gap_between_levels_at_gamma_ev": 3.478, "failures": [], "structure_from_the_learned_potential": {"cubic_cell_side_angstrom": 10.92, "positions_angstrom": {"Al": [[4.891, 0.515, 5.1], [9.613, 0.802, 6.462], [4.019, 10.628, 0.698], [10.359, 9.2, 8.713], [6.76, 6.274, 8.339], [7.774, 10.874, 8.428], [9.954, 6.105, 9.073], [5.114, 1.513, 2.544], [3.053, 9.875, 3.287], [2.815, 3.936, 8.463], [7.237, 5.296, 5.538], [8.598, 3.903, 7.672], [0.507, 7.746, 3.84], [0.064, 3.016, 9.608]], "Hf": [[0.682, 5.352, 1.147], [2.147, 5.932, 5.76], [1.481, 0.498, 9.021], [6.735, 4.147, 2.483], [9.804, 3.029, 1.747], [1.608, 8.116, 0.56], [9.825, 10.855, 0.678], [7.734, 4.923, 10.578], [6.756, 7.209, 2.463], [9.556, 7.543, 0.67], [6.853, 8.576, 10.176], [7.005, 1.368, 0.018], [7.759, 10.224, 3.2], [3.436, 6.801, 3.013], [4.376, 3.754, 4.932], [1.857, 9.485, 5.816], [5.898, 2.807, 7.574], [10.702, 0.012, 3.869], [4.274, 6.164, 10.656], [2.182, 2.077, 6.38], [7.456, 1.942, 4.985], [1.604, 7.259, 8.588]], "N": [[7.138, 5.699, 3.761], [2.357, 8.149, 4.033], [6.289, 3.69, 5.675], [2.647, 6.134, 1.273], [3.941, 3.202, 7.2], [10.705, 9.198, 10.626], [8.554, 2.287, 6.759], [9.759, 4.272, 9.007], [0.417, 6.521, 10.273], [9.398, 10.381, 7.677], [10.727, 1.262, 2.113], [8.312, 6.874, 9.617], [0.463, 3.49, 0.382], [6.18, 5.635, 1.003], [6.167, 0.622, 3.738], [8.808, 0.28, 4.752], [6.931, 4.402, 8.593], [5.566, 7.162, 9.384], [2.933, 7.749, 9.945], [4.945, 3.283, 2.96], [0.026, 9.109, 5.034], [1.51, 2.549, 8.426], [7.787, 8.436, 1.208], [7.807, 3.132, 0.705], [3.87, 5.736, 4.696], [0.175, 7.359, 2.064]], "O": [[0.163, 4.173, 2.824], [3.708, 0.432, 2.39], [6.708, 1.375, 8.915], [6.742, 9.454, 8.281], [8.175, 10.662, 10.185], [9.28, 5.481, 1.002], [4.969, 7.979, 2.801], [4.0, 9.94, 4.973], [5.325, 9.723, 10.845], [3.672, 4.541, 9.83], [1.16, 9.441, 8.203], [0.257, 1.377, 5.757], [8.791, 5.119, 6.367], [9.755, 9.78, 2.494], [1.795, 10.843, 4.106], [5.194, 1.317, 0.756], [8.344, 3.07, 3.479], [10.434, 7.493, 7.971], [2.875, 9.333, 1.535], [7.267, 8.54, 4.127], [0.427, 6.286, 4.897], [3.639, 1.778, 4.906], [7.999, 0.539, 1.565], [2.682, 7.782, 6.773], [1.963, 3.877, 5.363], [6.73, 6.649, 6.63], [1.971, 5.414, 7.76], [2.922, 0.168, 10.267], [10.721, 1.148, 9.991], [2.559, 0.21, 7.133], [5.96, 1.022, 6.392]], "Sr": [[2.062, 2.38, 2.169], [4.256, 9.452, 8.611], [5.18, 7.905, 5.401], [10.371, 3.956, 5.033], [8.852, 8.247, 6.117]]}}, "structure_relaxed_by_dft": {"cubic_cell_side_angstrom": 10.914, "positions_angstrom": {"Al": [[4.887, 0.509, 5.108], [9.6, 0.801, 6.453], [4.008, 10.624, 0.707], [10.355, 9.191, 8.707], [6.759, 6.287, 8.342], [7.766, 10.873, 8.412], [9.943, 6.111, 9.076], [5.109, 1.51, 2.545], [3.062, 9.854, 3.302], [2.817, 3.922, 8.448], [7.238, 5.292, 5.536], [8.59, 3.899, 7.674], [0.51, 7.734, 3.833], [0.064, 3.014, 9.606]], "Hf": [[0.71, 5.35, 1.134], [2.151, 5.932, 5.747], [1.459, 0.488, 9.023], [6.724, 4.148, 2.481], [9.795, 3.052, 1.743], [1.607, 8.131, 0.546], [9.802, 10.844, 0.68], [7.734, 4.901, 10.558], [6.764, 7.226, 2.475], [9.559, 7.531, 0.68], [6.858, 8.585, 10.155], [6.975, 1.351, 0.011], [7.759, 10.233, 3.201], [3.454, 6.818, 3.003], [4.361, 3.754, 4.933], [1.856, 9.484, 5.827], [5.885, 2.814, 7.579], [10.699, 0.012, 3.864], [4.28, 6.148, 10.639], [2.181, 2.057, 6.369], [7.441, 1.952, 4.992], [1.602, 7.235, 8.568]], "N": [[7.126, 5.7, 3.759], [2.355, 8.144, 4.027], [6.288, 3.692, 5.684], [2.661, 6.154, 1.255], [3.937, 3.194, 7.178], [10.7, 9.193, 10.618], [8.552, 2.28, 6.77], [9.734, 4.274, 9.027], [0.409, 6.528, 10.273], [9.398, 10.377, 7.678], [10.706, 1.269, 2.114], [8.297, 6.885, 9.608], [0.477, 3.479, 0.385], [6.176, 5.637, 1.008], [6.168, 0.623, 3.743], [8.803, 0.293, 4.752], [6.927, 4.408, 8.585], [5.548, 7.174, 9.367], [2.929, 7.739, 9.927], [4.944, 3.282, 2.965], [0.025, 9.096, 5.032], [1.506, 2.54, 8.412], [7.79, 8.446, 1.199], [7.778, 3.121, 0.702], [3.881, 5.747, 4.688], [0.18, 7.351, 2.054]], "O": [[0.149, 4.186, 2.819], [3.719, 0.413, 2.409], [6.698, 1.374, 8.909], [6.721, 9.462, 8.253], [8.158, 10.636, 10.168], [9.274, 5.455, 0.989], [4.982, 8.012, 2.821], [3.99, 9.93, 5.001], [5.319, 9.724, 10.842], [3.693, 4.517, 9.815], [1.163, 9.437, 8.197], [0.261, 1.366, 5.745], [8.792, 5.102, 6.358], [9.758, 9.777, 2.482], [1.795, 10.839, 4.096], [5.168, 1.322, 0.756], [8.334, 3.085, 3.476], [10.436, 7.486, 7.97], [2.886, 9.312, 1.548], [7.283, 8.53, 4.118], [0.434, 6.271, 4.881], [3.638, 1.768, 4.906], [7.973, 0.528, 1.552], [2.672, 7.775, 6.76], [1.991, 3.869, 5.34], [6.746, 6.646, 6.626], [1.997, 5.397, 7.745], [2.889, 0.155, 10.281], [10.699, 1.153, 9.998], [2.563, 0.209, 7.14], [5.957, 1.04, 6.386]], "Sr": [[2.053, 2.366, 2.221], [4.244, 9.454, 8.602], [5.197, 7.906, 5.425], [10.383, 3.952, 5.032], [8.85, 8.229, 6.113]]}}, "run_times": ["melt and quench on the learned potential PET-MAD-S 1.6 (with VASP's single points, to correct its pressure), 6 runs (97 to 98 atoms): 6,287 to 7,925 s each on 4 vCPUs (AMD EPYC).", "r²SCAN+rVV10 relaxation in VASP, 6 runs (97 to 98 atoms): 258 to 473 s each on 16 vCPUs (AMD EPYC, Intel Xeon).", "r²SCAN response to a field in VASP, 4 runs (97 to 98 atoms): 763 to 1,381 s each on 16 vCPUs (AMD EPYC).", "r²SCAN+rVV10 force constants in VASP, 4 runs (97 to 98 atoms): 542 to 1,063 s each on 16 vCPUs (AMD EPYC, Intel Xeon).", "r²SCAN+rVV10 elastic constants in VASP, 6 runs (97 to 98 atoms): 796 to 1,650 s each on 16 vCPUs (AMD EPYC, Intel Xeon).", "HSE06 levels in VASP, 4 runs (97 to 98 atoms): 95 to 264 s each on 16 vCPUs (AMD EPYC, Intel Xeon).", "r²SCAN optical spectrum in VASP, 4 runs (97 to 98 atoms): 321 to 534 s each on 16 vCPUs (AMD EPYC)."]}